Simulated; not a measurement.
{"formula": "In2Te2Se", "space_group": "I4_1md", "property": "piezoelectric response", "method": {"name": "r²SCAN+rVV10, from the Berry phases and stresses of strained cells, the Born charges and the vibrations at Γ, at 0 K, with the response to a field in r²SCAN", "program": "dft", "known_error": "In our tests of r²SCAN on three crystals like wurtzite, d₃₃ was 2 to 20% from the measured one, and a soft crystal's coefficients, or those whose electrons' and atoms' parts largely cancel, can be much further off."}, "notes": ["The coefficients are the independent ones of one domain, in Voigt's notation, with x along a and y in the plane of a and b. e is for a held strain, and d for a free crystal. Both change sign in the inverted crystal.", "The values leave out spin–orbit coupling.", "The remaining notes are on the crystal's structure and ground state.", "The gap in r²SCAN+rVV10 is typically 20 to 30% too narrow, by our tests.", "With spin–orbit coupling a gap in r²SCAN+rVV10 is usually too narrow, so it needn't be nearer the real one than the gap without."], "values": {"largest_longitudinal_e_C_per_m2": null, "largest_longitudinal_d_pC_per_N": null, "largest_shear_d_pC_per_N": null, "size_of_hydrostatic_d_pC_per_N": null, "largest_longitudinal_g_mV_m_per_N": null, "largest_thickness_coupling_k2_percent": null, "largest_shear_thickness_coupling_k2_percent": null, "largest_clamped_film_e31f_C_per_m2": null, "largest_harvesting_figure_GPa": null, "e_C_per_m2": null, "d_pC_per_N": null}, "structure": {"cell": {"a": 7.917, "c": 12.769}, "sites": [["In", "8b", 0, 0.2413, 0], ["Te", "8b", 0, 0.2371, 0.2191], ["Se", "4a", 0, 0, 0.6315]], "relaxed_in": "r²SCAN+rVV10", "starting_structure": "a calculated one from the Alexandria database"}, "ground_state": {"method": "r²SCAN+rVV10", "program": "dft", "energy_above_hull_meV_per_atom": 83, "magnetic_order": "none"}, "notes_on_the_results": {"notes": ["No reliable coefficients were found. With the atoms free, the lowest eigenvalue of the elastic constants, which counts a shear's constant twice, is −8.3 GPa, and still −2.9 GPa with the vibrations and strains stiffened by their likely error, so in this method the structure is mechanically unstable. The lowest eigenvalue belongs to the strain ε₆, with x along a and y in the plane of a and b. What the strained cells gave in r²SCAN+rVV10 follows. Those numbers are for a cell that is held in this shape, and don't count as results. Elastic constants, with the atoms free and no field: C₁₁ = 43.9, C₁₂ = 10.7, C₁₃ = 5.3, C₃₃ = 24.7, C₄₄ = 9.7 and C₆₆ = −4.1 GPa. Piezoelectric stress coefficients, with x along a and y in the plane of a and b: e₁₅ = −0.11, e₃₁ = −0.11 and e₃₃ = 0.06 C/m²."]}, "run_times": {"this_property": ["r²SCAN+rVV10 finite-difference Γ-point phonons with their ground state (10 atoms, 75 k-points): 1.8 min on 16 vCPUs (AMD EPYC).", "r²SCAN DFPT permittivity and Born charges with their ground state (10 atoms, 75 k-points, further k-points of its own for the field's response): 55 s on 16 vCPUs (AMD EPYC).", "r²SCAN+rVV10 single point with Berry-phase polarisation, 3 runs (10 atoms, 5×5×5 k-mesh): 30 to 51 s each on 4 vCPUs (AMD EPYC), summing to 1.9 min.", "r²SCAN+rVV10 single point with Berry-phase polarisation, 2 runs (10 atoms, 5×5×5 k-mesh): 14 to 17 s each on 16 vCPUs (AMD EPYC).", "Together these used 59 vCPU-minutes."]}}